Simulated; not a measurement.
{"formula": "Ag2CuVTe4", "space_group": "P-42m", "property": "Pockels effect", "method": {"name": "r²SCAN perturbation theory for χ⁽²⁾, the Raman tensors and the Born charges, and r²SCAN+rVV10 finite displacements for the vibrations at Γ, in a clamped cell at 0 K and at low optical frequency", "program": "The DFT code, with our own scripts for combining those by Veithen, Gonze and Ghosez's formula", "known_error": "In our tests on three crystals whose gaps in r²SCAN are under 1.5 eV, CdSe's r was 0.9 times the measured one, GaAs's 1.4 times, and CuCl's had the wrong sign."}, "notes": ["r is in Voigt's notation, with x, y and z along a, b and c. Symmetry gives the entries that aren't listed, and all change sign in the inverted crystal.", "Each largest value is over all polarisations of the light and directions of the field. The field's sense, which isn't given, is the one that makes r positive, and its parts' signs follow that.", "A field E changes the refractive index n by −n³rE/2.", "Copper's filled 3d levels lie too high in r²SCAN, which often makes the gap far too narrow, so the electrons' response may be several times too large.", "The values leave out spin–orbit coupling.", "The remaining notes are on the crystal's structure and ground state.", "r²SCAN+rVV10 puts Cu's and Ag's filled d levels too high, so such a compound's gap is typically 0.6 to 1.1 eV too narrow, and can close."], "values": {"largest_r_pm_per_V": 0.41, "largest_n3r_pm_per_V": 11.3, "largest_n3r_over_the_permittivity_along_the_field_pm_per_V": 1.16, "of_the_largest_r": {"light_polarised": "at θ = 50° from z and φ = 45° from x", "field": "at θ = 67° from z and φ = −135° from x", "electrons_part_pm_per_V": -0.26, "ions_part_pm_per_V": 0.67, "clamped_permittivity_along_the_field": 9.82, "vibrations_that_give_most": [{"frequency_cm-1": 77, "part_pm_per_V": 0.63, "kinetic_energy": "57% on Te and 39% on Ag"}]}, "r_pm_per_V": {"r41": 0.38, "r63": -0.28}, "electrons_parts_pm_per_V": {"r41": -0.41, "r63": -0.46}, "ions_parts_pm_per_V": {"r41": 0.79, "r63": 0.18}, "refractive_indices_for_light_polarised": {"across c": 2.946, "along c": 3.137}}, "structure": {"cell": {"a": 6.275, "c": 5.911}, "sites": [["Ag", "2e", 0.5, 0, 0], ["Cu", "1b", 0.5, 0.5, 0.5], ["V", "1d", 0.5, 0.5, 0], ["Te", "4n", 0.2643, 0.2643, 0.2625]], "relaxed_in": "r²SCAN+rVV10", "starting_structure": "a calculated one, made by putting other elements into a structure from the Materials Project or the Crystallography Open Database and relaxing it with the learned potential PET-OMat"}, "ground_state": {"method": "r²SCAN+rVV10", "program": "dft", "energy_above_hull_meV_per_atom": 63, "magnetic_order": "none"}, "notes_on_the_results": {"notes": ["The electrons' response keeps r²SCAN's own gap, which is about 0.6 eV on its k-mesh, though a mesh can miss the band edges. The cell is clamped, as above its acoustic resonances, so the part that a piezoelectric strain adds is left out.", "The product n³r is largest for about the same light and field as r.", "The ratio of n³r to the clamped permittivity along the field is largest for about the same light and field as r.", "The remaining notes are on the crystal's structure and ground state.", "The crystal's relaxation began in space group Cmm2 with 8 atoms in the primitive cell, and ended within 0.03 Å of the higher symmetry of space group P-42m."]}, "run_times": {"this_property": ["r²SCAN DFPT Raman tensors and χ⁽²⁾ with their ground state (8 atoms, 4×4×4 k-mesh, 10×10×10 k-mesh for the field's response in a reduced basis): 41 min on 16 vCPUs (AMD EPYC).", "r²SCAN+rVV10 finite-difference Γ-point phonons with their ground state (8 atoms, 96 k-points): 6.7 min on 16 vCPUs (AMD EPYC).", "r²SCAN DFPT permittivity and Born charges with their ground state (8 atoms, 96 k-points, 10×10×10 k-mesh for the field's response in a reduced basis): 5.9 min on 16 vCPUs (AMD EPYC).", "Together these used 14 vCPU-hours."]}}